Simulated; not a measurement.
{"material": "amorphous SiO₂/largely crystalline HfO₂ with an oxide layer of 75% Be and 25% Th", "family": "dipole layers between amorphous silica and largely crystalline hafnia", "design": {"dopant": "Be", "codopant": "Th", "share": 25}, "added_cations_1e14_per_cm2": {"Be": 5.44, "Th": 1.81}, "method": "Learned potentials made this structure. NEP89 quenched the two films, and PET-MAD relaxed them, and then, with every mass set to 25 u, melted the middle of the stack at 5000 K, held it at 3200 K for 4.5 ps, cooled it to 1400 K in 9 ps and then to 100 K, and relaxed it. r²SCAN at 500 eV (PAW, Γ point, dipole correction) then relaxed it for up to 12 steps, towards 0.12 eV/Å. Atoms tagged 0 stayed where the potentials put them, and those tagged 2 moved as one body. The undoped stacks' and crystalline oxides' values were calculated beforehand in the DFT code, with the same PAW files. A threshold shift is the vacuum step of a blank, which is the same stack with a layer of HfO₂, less this stack's.", "check_against_measurements": "This method missed its check: for six elements, differences between mean shifts were 0.32 V off, where 0.25 was allowed and predicting no change gives 0.44. That supports a large change's direction, and not its size. The other quantities are unchecked. No measured shift was compared for Be. No measured shift was compared for Th.", "limits": "There is no silicon channel, gate metal or fixed charge, and the layer was put at the interface by hand. The potentials have no explicit long-range electrostatics. PET-MAD's energies favour large dipoles more than r²SCAN's do, so it probably exaggerates differences between layers. The slab's free faces can set its gap. The melt's height is fixed by an assumed volume for each oxide, which the added thickness mostly repeats.", "note": "This is one small glass. Its step scatters from glass to glass by 0.6 to 1.2 V, depending on the layer, so only the mean of many is a prediction. A state's shares are as the DFT code divides it among the atoms, and another division would give other shares.", "zero_of_the_shifts": "The blank only adds HfO₂ to HfO₂, which should shift nothing, yet its vacuum step lies 0.26 ± 0.05 V from that of the stack with no layer, for an unknown cause. So the zero of these shifts is unsure by about that much, and those from the blank were mostly more negative than the measured ones. This layer's mean shift is negative from the blank and positive from the stack with no layer, so the calculation doesn't show which way it moves a threshold.", "threshold_shift_of_all_cells_V": {"mean": -0.109, "standard_error": 0.065, "cells": 127, "mean_from_the_stack_with_no_layer": 0.157}, "r2SCAN": {"vacuum_step_hafnia_less_silica_eV": -1.574, "slab_gap_eV": 4.101, "highest_filled_state_shares": {"Si": 0.01, "O": 0.94, "Hf": 0.02, "Be": 0.03, "Th": 0.0}, "lowest_empty_state_shares": {"Si": 0.0, "O": 0.39, "Hf": 0.6, "Be": 0.0, "Th": 0.0}, "threshold_shift_V": 0.953, "largest_force_left_eV_per_angstrom": 0.046, "dopants": {"Be": {"effective_coordination_number": 3.19, "oxygen_bond_angstrom": 1.579, "share_of_its_oxygens_on_Si": 0.4, "share_of_its_oxygens_on_Hf": 0.67}, "Th": {"effective_coordination_number": 6.04, "oxygen_bond_angstrom": 2.384, "share_of_its_oxygens_on_Si": 0.23, "share_of_its_oxygens_on_Hf": 0.69}}, "Si_O_Si_bridges": 41, "oxygens_on_one_Si": 14, "O_O_bonds": 0}, "structure_from_the_learned_potentials": {"cell_angstrom": [10.5, 10.5, 29.0], "elements": "Si O O Si Si O O O O Si O O O Si O Si O Si O O O O Si O Si Si Si Si O O Si O O O Si Si Si Si O O O O Si O O O Si O O O O O O O O Si O O O O O O O O O Si O Si O Si O Si O O O Hf O O Hf O Hf Hf Hf O O Hf Hf O Hf O O O Hf O Hf O O O O O Hf Hf O O Hf O Hf O O O O O O Hf Hf O O Hf O O O O O Hf O Hf O O O Hf O Hf O O O Hf Hf O O Hf O O O O Be O Be Th O Th O O Be O O O Be Be Be O O O", "tags": "011110101110101011011100011100110011010010000101001111111101111000100001212211212121211222211211112122212211112111122122121122222212211212112121111111111111111111", "positions_angstrom": [[6.169, 8.598, 8.867], [8.522, 10.064, 12.491], [9.856, 3.142, 10.11], [9.557, 10.154, 11.259], [4.125, 2.191, 16.615], [3.147, 6.063, 7.108], [2.843, 5.149, 11.154], [7.966, 6.501, 6.364], [5.479, 8.359, 10.387], [7.579, 9.724, 13.74], [7.409, 3.584, 14.382], [3.481, 0.656, 8.527], [5.716, 4.963, 15.999], [1.668, 5.991, 7.798], [6.315, 8.951, 13.022], [1.436, 3.488, 6.498], [1.95, 9.459, 13.412], [5.135, 1.741, 11.996], [7.749, 8.847, 9.058], [3.952, 3.427, 17.704], [5.157, 1.065, 10.542], [1.577, 7.421, 11.745], [9.06, 3.06, 6.844], [9.16, 4.525, 7.489], [2.323, 1.757, 8.715], [10.447, 3.694, 11.504], [7.317, 6.101, 12.176], [1.589, 6.124, 10.805], [2.502, 4.258, 5.485], [5.231, 5.897, 5.708], [8.723, 7.786, 9.821], [7.332, 4.529, 11.813], [0.892, 1.212, 9.237], [1.892, 6.64, 9.277], [5.362, 8.065, 12.006], [7.704, 3.3, 12.775], [6.396, 6.218, 6.851], [2.334, 7.929, 13.06], [6.425, 4.864, 7.789], [9.197, 1.808, 7.878], [5.09, 7.501, 15.865], [5.918, 7.503, 7.707], [6.14, 3.351, 7.212], [2.119, 2.193, 7.163], [5.834, 2.175, 8.281], [2.89, 2.907, 9.711], [3.899, 4.96, 6.135], [3.897, 8.108, 12.7], [10.445, 3.09, 5.904], [4.702, 3.563, 6.463], [1.422, 3.098, 11.895], [0.391, 0.29, 11.801], [0.222, 5.283, 11.174], [9.354, 3.23, 12.657], [5.756, 6.511, 12.198], [2.849, 3.532, 11.207], [4.186, 3.084, 11.985], [8.939, 0.67, 10.155], [7.493, 2.953, 6.329], [1.913, 6.937, 14.296], [8.005, 6.939, 10.987], [9.826, 8.707, 10.547], [7.324, 0.468, 14.756], [9.209, 6.753, 8.695], [0.376, 6.528, 6.877], [5.028, 0.92, 8.946], [8.414, 8.802, 14.836], [9.854, 1.72, 9.36], [5.696, 10.062, 8.446], [9.309, 6.097, 7.247], [1.32, 4.409, 7.858], [1.656, 5.819, 15.458], [7.416, 10.151, 21.697], [7.103, 6.06, 18.225], [2.162, 2.416, 23.462], [5.666, 3.787, 21.987], [5.726, 8.369, 19.821], [7.13, 0.779, 17.388], [3.918, 6.371, 23.09], [2.233, 3.605, 19.757], [2.165, 3.786, 21.989], [3.218, 0.25, 14.54], [9.165, 9.037, 21.99], [9.266, 1.035, 18.946], [5.668, 5.226, 23.513], [7.394, 1.834, 19.249], [2.281, 5.004, 18.137], [7.414, 7.625, 21.506], [0.418, 6.372, 23.09], [0.413, 7.624, 21.505], [9.165, 7.667, 23.463], [0.509, 3.751, 17.81], [2.185, 10.083, 17.911], [5.667, 10.476, 23.513], [0.832, 2.516, 15.625], [2.596, 9.541, 15.989], [9.274, 3.498, 19.822], [7.438, 3.434, 17.987], [2.162, 7.666, 23.465], [4.441, 0.768, 13.053], [2.165, 9.036, 21.991], [7.417, 6.372, 23.089], [3.91, 7.624, 21.506], [1.154, 1.089, 14.291], [0.416, 1.123, 23.087], [0.415, 10.15, 21.699], [0.366, 7.796, 19.341], [6.687, 2.113, 12.371], [2.168, 8.893, 19.813], [2.131, 1.011, 19.546], [0.412, 2.374, 21.503], [3.139, 5.446, 16.088], [8.731, 5.005, 16.179], [0.471, 2.192, 19.268], [9.138, 4.7, 18.142], [9.165, 10.475, 23.513], [3.909, 2.374, 21.504], [5.758, 4.611, 18.145], [0.417, 4.901, 21.7], [2.166, 10.475, 23.514], [0.891, 1.22, 17.263], [5.663, 2.417, 23.459], [5.637, 1.042, 19.69], [3.945, 2.044, 19.499], [2.168, 5.224, 23.515], [3.916, 1.123, 23.088], [9.163, 2.417, 23.459], [3.916, 4.9, 21.7], [5.663, 7.667, 23.461], [9.166, 3.788, 21.987], [5.58, 2.319, 15.906], [7.416, 1.124, 23.086], [3.915, 10.15, 21.7], [9.416, 6.394, 19.124], [0.382, 9.101, 17.819], [5.665, 9.038, 21.989], [3.842, 7.64, 19.42], [7.411, 2.376, 21.503], [5.523, 3.622, 19.85], [7.58, 7.75, 19.296], [9.167, 5.226, 23.513], [7.9, 8.514, 17.471], [7.416, 4.903, 21.697], [3.835, 1.008, 17.659], [6.154, 3.63, 15.312], [3.021, 2.173, 15.463], [8.62, 3.659, 15.42], [7.407, 6.955, 15.7], [4.232, 5.894, 18.5], [9.026, 10.466, 16.751], [4.935, 10.268, 15.636], [9.369, 2.365, 15.764], [6.228, 0.693, 15.878], [9.165, 8.838, 19.927], [3.864, 8.81, 17.875], [1.946, 6.428, 19.416], [4.332, 8.93, 16.335], [4.531, 6.083, 15.924], [0.945, 0.122, 13.127], [0.965, 6.192, 16.898], [1.041, 4.408, 14.939], [7.906, 6.348, 13.646]]}, "structure_after_r2SCAN": {"cell_angstrom": [10.5, 10.5, 29.0], "elements": "Si O O Si Si O O O O Si O O O Si O Si O Si O O O O Si O Si Si Si Si O O Si O O O Si Si Si Si O O O O Si O O O Si O O O O O O O O Si O O O O O O O O O Si O Si O Si O Si O O O Hf O O Hf O Hf Hf Hf O O Hf Hf O Hf O O O Hf O Hf O O O O O Hf Hf O O Hf O Hf O O O O O O Hf Hf O O Hf O O O O O Hf O Hf O O O Hf O Hf O O O Hf Hf O O Hf O O O O Be O Be Th O Th O O Be O O O Be Be Be O O O", "tags": "011110101110101011011100011100110011010010000101001111111101111000100001212211212121211222211211112122212211112111122122121122222212211212112121111111111111111111", "positions_angstrom": [[6.169, 8.598, 8.867], [8.812, 9.939, 12.462], [9.927, 3.166, 10.067], [9.783, 10.129, 11.204], [4.491, 2.13, 16.548], [3.147, 6.063, 7.108], [2.97, 5.148, 11.107], [7.966, 6.501, 6.364], [5.545, 8.32, 10.401], [7.842, 9.686, 13.694], [7.711, 3.543, 14.333], [3.481, 0.656, 8.527], [6.082, 4.932, 15.944], [1.668, 5.991, 7.798], [6.548, 8.944, 12.991], [1.436, 3.488, 6.498], [2.121, 9.418, 13.418], [5.283, 1.76, 11.957], [7.749, 8.847, 9.058], [4.361, 3.372, 17.637], [5.235, 1.055, 10.526], [1.758, 7.408, 11.753], [9.06, 3.06, 6.844], [9.16, 4.525, 7.489], [2.323, 1.757, 8.715], [10.587, 3.678, 11.448], [7.524, 6.1, 12.158], [1.699, 6.119, 10.806], [2.502, 4.258, 5.485], [5.231, 5.897, 5.708], [8.792, 7.84, 9.783], [7.546, 4.534, 11.765], [0.892, 1.212, 9.237], [1.892, 6.64, 9.277], [5.555, 8.05, 12.022], [7.902, 3.284, 12.713], [6.396, 6.218, 6.851], [2.538, 7.906, 13.057], [6.425, 4.864, 7.789], [9.197, 1.808, 7.878], [5.452, 7.463, 15.801], [5.918, 7.503, 7.707], [6.14, 3.351, 7.212], [2.119, 2.193, 7.163], [5.834, 2.175, 8.281], [2.963, 2.911, 9.663], [3.899, 4.96, 6.135], [4.106, 8.127, 12.744], [10.445, 3.09, 5.904], [4.702, 3.563, 6.463], [1.556, 3.079, 11.835], [0.632, 0.246, 11.73], [0.342, 5.278, 11.19], [9.536, 3.169, 12.606], [5.958, 6.5, 12.244], [2.978, 3.533, 11.159], [4.316, 3.087, 11.939], [9.016, 0.677, 10.225], [7.493, 2.953, 6.329], [2.176, 6.904, 14.292], [8.159, 7.025, 11.016], [9.988, 8.741, 10.372], [7.642, 0.471, 14.652], [9.209, 6.753, 8.695], [0.376, 6.528, 6.877], [5.028, 0.92, 8.946], [8.685, 8.774, 14.795], [9.854, 1.72, 9.36], [5.696, 10.062, 8.446], [9.309, 6.097, 7.247], [1.32, 4.409, 7.858], [2.005, 5.765, 15.432], [7.882, 10.08, 21.618], [7.542, 5.976, 18.199], [2.628, 2.345, 23.384], [6.132, 3.716, 21.908], [6.19, 8.293, 19.756], [7.54, 0.732, 17.302], [4.384, 6.3, 23.011], [2.676, 3.544, 19.689], [2.632, 3.715, 21.91], [3.482, 0.179, 14.497], [9.631, 8.966, 21.911], [9.668, 0.976, 18.882], [6.135, 5.154, 23.434], [7.808, 1.794, 19.171], [2.727, 4.94, 18.089], [7.881, 7.554, 21.427], [0.884, 6.301, 23.011], [0.879, 7.553, 21.426], [9.632, 7.596, 23.384], [0.961, 3.654, 17.716], [2.598, 10.008, 17.868], [6.134, 10.405, 23.434], [1.195, 2.492, 15.599], [2.987, 9.418, 15.941], [9.731, 3.451, 19.732], [7.879, 3.375, 17.888], [2.629, 7.595, 23.386], [4.65, 0.756, 13.016], [2.631, 8.965, 21.912], [7.884, 6.301, 23.01], [4.377, 7.553, 21.428], [1.452, 1.07, 14.238], [0.882, 1.052, 23.008], [0.882, 10.079, 21.62], [0.821, 7.705, 19.259], [6.835, 2.144, 12.308], [2.615, 8.831, 19.738], [2.551, 0.946, 19.502], [0.878, 2.303, 21.424], [3.507, 5.409, 16.021], [9.115, 4.961, 16.089], [0.893, 2.112, 19.19], [9.586, 4.64, 18.033], [9.632, 10.404, 23.434], [4.376, 2.303, 21.425], [6.195, 4.54, 18.066], [0.884, 4.83, 21.621], [2.633, 10.404, 23.435], [1.277, 1.128, 17.207], [6.129, 2.346, 23.38], [6.063, 0.976, 19.604], [4.37, 1.975, 19.427], [2.635, 5.153, 23.436], [4.382, 1.052, 23.009], [9.629, 2.346, 23.38], [4.382, 4.829, 21.621], [6.13, 7.596, 23.382], [9.632, 3.717, 21.908], [5.947, 2.283, 15.86], [7.883, 1.052, 23.007], [4.381, 10.079, 21.621], [9.866, 6.312, 19.051], [0.81, 9.019, 17.751], [6.132, 8.967, 21.91], [4.307, 7.591, 19.331], [7.878, 2.305, 21.424], [5.985, 3.542, 19.77], [8.045, 7.666, 19.237], [9.633, 5.155, 23.434], [8.342, 8.437, 17.418], [7.883, 4.832, 21.618], [4.211, 0.956, 17.6], [6.489, 3.596, 15.265], [3.364, 2.113, 15.422], [8.978, 3.62, 15.314], [7.752, 6.905, 15.66], [4.69, 5.851, 18.401], [9.418, 10.392, 16.698], [5.277, 10.254, 15.562], [9.74, 2.345, 15.71], [6.58, 0.664, 15.792], [9.633, 8.757, 19.856], [4.313, 8.783, 17.817], [2.424, 6.371, 19.357], [4.705, 8.897, 16.249], [4.898, 6.046, 15.876], [1.203, 0.117, 13.063], [1.339, 6.104, 16.899], [1.399, 4.365, 14.887], [8.182, 6.298, 13.601]]}, "run_times": ["melt and quench of 2 cells with the learned potential PET-MAD, 64 runs (162 atoms): 2,350 to 7,315 s each on 4 vCPUs (AMD EPYC, Intel Xeon).", "r²SCAN relaxation, 128 runs (162 atoms): 141 to 1,270 s each on 16 vCPUs (AMD EPYC, Intel Xeon).", "HSE06 single point, 4 runs (162 atoms): 645 to 1,052 s each on 16 vCPUs (AMD EPYC, Intel Xeon)."]}